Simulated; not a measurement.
{"formula": "LiTlPbO4", "space_group": "Imma", "property": "electric field gradients and quadrupole couplings", "method": {"name": "r²SCAN", "program": "dft", "known_error": "In our tests on 74 crystals, 83 quadrupole couplings of various elements lay typically 10% from the measured ones, and within 25% four times in five, though small ones can be far off."}, "notes": ["The gradients are for atoms at rest. Vzz is the tensor's principal value of largest size. A coupling is the size of eQVzz/h, for the isotope's tabulated quadrupole moment Q (Stone, IAEA, INDC(NDS)-0833, 2021). A site's number counts its element's sites in the structure's order.", "Spin–orbit coupling is left out, which can move the gradients at and beside Tl and Pb. In our tests it moved some heavy elements' by next to nothing, and Bi's in Bi₂Se₃ by over half.", "We haven't compared a gradient at Tl and Pb with measurement, so the known error doesn't cover it.", "The remaining notes are on the crystal's structure and ground state.", "The gap in r²SCAN is typically 20 to 30% too narrow, by our tests."], "caution": "Some of these results are doubtful; see the notes after them.", "structure": {"cell": {"a": 6.543, "b": 6.583, "c": 9.321}, "sites": [["Li", "4e", 0, 0.25, 0.6122], ["Tl", "4a", 0, 0, 0], ["Pb", "4c", 0.25, 0.25, 0.25], ["O", "8h", 0, 0.0235, 0.2471], ["O", "8i", 0.2378, 0.25, 0.0164]], "relaxed_in": "r²SCAN", "starting_structure": "a calculated one from the Alexandria database"}, "values": {"sites": {"Li": {"Vzz_1e21_V_per_m2": 0.045, "asymmetry": 0.79, "Vzz_axis": "along b", "isotope": "7Li", "quadrupole_coupling_size_MHz": 0.044, "highest_NQR_line_MHz": 0.024}, "Tl": {"Vzz_1e21_V_per_m2": 11.5, "asymmetry": 0.92}, "Pb": {"Vzz_1e21_V_per_m2": 11.3, "asymmetry": 0.86}, "O1": {"Vzz_1e21_V_per_m2": -3.33, "asymmetry": 0.94, "isotope": "17O", "quadrupole_coupling_size_MHz": 2.06, "highest_NQR_line_MHz": 0.552}, "O2": {"Vzz_1e21_V_per_m2": 3.61, "asymmetry": 0.59, "isotope": "17O", "quadrupole_coupling_size_MHz": 2.24, "highest_NQR_line_MHz": 0.634}}}, "ground_state": {"method": "r²SCAN", "program": "dft", "energy_above_hull_meV_per_atom": 24, "magnetic_order": "none"}, "notes_on_the_results": {"notes": ["Where the asymmetry is near 1, Vzz's sign and axis say little."]}, "run_times": {"this_property": ["r²SCAN single point with electric field gradients (14 atoms, 192 k-points): 19 s on 4 vCPUs (Intel Xeon)."]}}